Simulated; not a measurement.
{"formula": "Ba3Zn4Ge2", "space_group": "C2/m", "property": "relaxed structure and formation energy", "method": {"name": "r²SCAN", "program": "dft", "known_error": "On alloys and other crystals with few anions or none in our tests, it missed measured formation enthalpies by 0.05 eV per atom and volumes by 1.5% on average. Its competing phases and elements may have used any of our builds. Put on one zero, their energies agreed within 0.13 meV per atom in nine of ten, but about one magnetic run in fifty ended in another state."}, "notes": ["A learned potential took the relaxation's first steps, and DFT finished it. No distortion of lower symmetry was looked for, except any that an order of spins or orbitals brings, so the crystal may be unstable against one.", "The hull is built from a list of measured and predicted phases of these elements, in the same method. Most of those were relaxed by a learned potential and then loosely by DFT, which in a few left the potential's cell as it was.", "The states at the Fermi level are averaged over about 0.1 eV.", "A label such as Ba1 counts that element's sites, in the structure's order.", "The formation energy is relative to bcc Ba, hcp Zn and diamond Ge.", "Our list of phases has no other structure of this formula, so none was compared."], "caution": "Some of these results are doubtful; see the notes after them.", "values": {"formation_energy_eV_per_atom": -0.449, "energy_above_hull_meV_per_atom": 42, "cohesive_energy_eV_per_atom": 2.64, "band_gap_eV": 0.0, "states_at_fermi_level_per_eV_per_atom": 0.44, "unenhanced_sommerfeld_coefficient_mJ_per_K2_per_mol_of_atoms": 1.04, "density_g_per_cm3": 5.41, "volume_Å3_per_atom": 27.91, "magnetic_order": "ferromagnetic", "kind_of_order_is_decided_in_this_method": false, "net_moment_μB_per_formula_unit": 0.76, "dimensions_of_bonding": 3, "is_polar": false, "nearest_neighbours_Å": {"Zn–Ge": 2.54, "Ba–Zn": 3.51}, "neighbours": {"Ba1": "8 Zn (6 at 3.53 and 2 at 3.58 Å) and 4 Ge at 3.54 Å", "Ba2": "8 Zn at 3.51 to 3.68 Å and 4 Ge (1 at 3.51, 2 at 3.54 and 1 at 3.56 Å)", "Zn1": "2 Ge at 2.54 Å, 1 Zn at 2.70 Å and 6 Ba (4 at 3.51, 1 at 3.53 and 1 at 3.56 Å)", "Zn2": "1 Ge at 2.55 Å, 2 Zn at 2.62 Å and 6 Ba (4 at 3.53, 1 at 3.58 and 1 at 3.68 Å)", "Ge": "3 Zn (2 at 2.54 and 1 at 2.55 Å) and 6 Ba (1 at 3.51, 4 at 3.54 and 1 at 3.56 Å)"}, "lowest_mixture_of_other_formulas": [{"formula": "BaZnGe", "space_group": "P6_3/mmc", "share_of_atoms": 0.5, "formation_energy_eV_per_atom": -0.596, "structure_is_from": "the Materials Project"}, {"formula": "BaZn5", "space_group": "Cmcm", "share_of_atoms": 0.333, "formation_energy_eV_per_atom": -0.26, "structure_is_from": "the Materials Project"}, {"formula": "Ba2Ge", "space_group": "Pnma", "share_of_atoms": 0.167, "formation_energy_eV_per_atom": -0.64, "structure_is_from": "the Materials Project"}], "energy_above_that_mixture_meV_per_atom": 42}, "structure": {"cell": {"a": 12.468, "b": 4.407, "c": 9.213, "beta": 96.99}, "sites": [["Ba", "2a", 0, 0, 0], ["Ba", "4i", 0.3361, 0, 0.3384], ["Zn", "4i", 0.0572, 0, 0.3849], ["Zn", "4i", 0.2779, 0, 0.9374], ["Ge", "4i", 0.3874, 0, 0.7212]], "relaxed_in": "r²SCAN", "before_relaxation": {"source": "a calculated one from the Alexandria database", "space_group": "C2/m", "cell": {"a": 12.547, "b": 4.483, "c": 9.229, "beta": 97.36}, "sites": [["Ba", "2a", 0, 0, 0], ["Ba", "4i", 0.3353, 0, 0.3387], ["Zn", "4i", 0.0554, 0, 0.3837], ["Zn", "4i", 0.2766, 0, 0.9365], ["Ge", "4i", 0.3882, 0, 0.7214]]}}, "notes_on_the_results": {"notes": ["The relaxed crystal is itself among the listed phases, one from Alexandria.", "The magnetic order is undecided, since no order with opposed spins was tried. DFT often gives a metal weak moments that the real one lacks, so this one's may not be real."]}, "run_times": {"relaxation_and_ground_state": ["The learned potential PET-MAD, first guess at the structure, which DFT may not use (9 atoms): 13 s on 4 vCPUs (AMD EPYC).", "r²SCAN single point, 2 runs (9 atoms): 11 s (128 k-points, light settings) and 22 s (50 k-points, spin-polarised) on 4 vCPUs.", "r²SCAN single point, 4 runs (9 atoms): from 9 s (128 k-points, spin-polarised, light settings) to 26 s (384 k-points, spin-polarised) on 16 vCPUs (AMD EPYC), summing to 58 s.", "r²SCAN relaxation, 2 runs (9 atoms, 162 k-points): 12 s (4 steps) and 32 s (spin-polarised, 6 steps) on 16 vCPUs (AMD EPYC).", "r²SCAN single point with band energies (9 atoms, 384 k-points, bands at 252 k-points, spin-polarised): 38 s on 16 vCPUs (AMD EPYC).", "Together these used 40 vCPU-minutes."]}}